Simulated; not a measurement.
{"title": "Diffusion of Re through Ti₂AlN, by Al vacancies", "series": ["Guests in Ti₂AlN, on the Al site", "Re in conducting nitrides, on a metal's site"], "method": "Plane-wave PAW DFT in our DFT code, in a neutral periodic cell of the ideal crystal, of fixed size, at 0 K, with no zero-point energy or spin–orbit coupling. The learned potential PET-OMat-S 1.0 proposed starting structures, and gives none of the values. r²SCAN relaxed them with quicker settings: a 2×2×2 k-mesh, a smearing of 0.2 eV, coarser grids, larger cores for a host's late metals, and plane waves that fade out around 390 eV. r²SCAN's energies are single points at those structures, on a 6×6×5 mesh (interpolated from a coarser one) with that cutoff at 510 eV and a search for lower electronic and magnetic states, and are extrapolated from a smearing of 0.1 eV to none. PBEsol, RPBE and optB86b-vdW gave single points on the coarse mesh, with spin only where r²SCAN has moments and with those structures stretched to each one's own lattice, and take r²SCAN's correction for the mesh.", "search": "The potential found 11 forms and tried 34 paths between them. r²SCAN then made 13 relaxations, screened the saddles that could matter by single points, and made 4 climbing-image elastic bands, from bent starts. No saddle's vibrations were calculated. The search allows one vacancy, within 5.9 Å of the guest, and at most one host atom on a wrong site, so it leaves out clusters of vacancies. This is diffusion through the perfect lattice, while in a real film grain boundaries are often much faster.", "definitions": "The migration barrier is the highest saddle of the lowest path found on which the guest can travel without end, over the defect's lowest form. The pair has to travel as a whole, so the vacancy must also get round the guest, or leave it and come back. A binding energy is positive where the two attract. The activation energies are the highest saddle over the lone guest on its site, with and without the cost of making the vacancy, and hold at low temperature while few guests are paired. But where a vacancy costs less than the binding energy, most guests on these sites are paired in equilibrium, so the one with equilibrium vacancies counts from the pair, and equals the migration barrier. Clusters aren't allowed for. A guest that prefers another sort of site has to pay that difference too. A removed host atom joins its own pure element (hexagonal close-packed Ti; face-centred cubic Al; N₂ gas), so energies for different sites aren't for one equilibrium. A relaxation volume is by how much the defect would swell the crystal at a fixed shape (which the bulk modulus also assumes), and directions are on the conventional cell's three axes.", "known_errors": "Against measurements, the main method's activation energies with equilibrium vacancies, taken at a pure element's chemical potential or midway between the two and not at these records' narrower limits, were 51% off on average (2.25 eV, and at worst 101% too high, for Mo in MoSi₂) for 10 cases in TiC, ZrC, NbC, NiAl, MoSi₂, TiSi₂, CoSi₂ and TiN, and 9 were too high. That misses our mark for the values. The other functionals erred alike. The cell's size and the search's limits explain a part. The rest, which wasn't tested, is probably that real samples are off stoichiometry, and diffuse by clusters of defects or along boundaries. So diffusion in a real film may be many decades faster. The barrier wasn't checked apart from the other terms. In tests, a final mesh 1.6 times as dense moved 9 barriers by 0.01 eV on average (0.4% of their size, and 0.03 eV at most), and 21 vacancies' formation energies by 0.03 eV on average (1.4% of their size, and 0.13 eV at most). Cells of twice the size moved 14 barriers by 0.09 eV on average (3.0% of their size, and 0.39 eV at most), and 12 vacancies' formation energies by 0.07 eV on average (2.3% of their size, and 0.29 eV at most). VASP in our DFT code's place moved 7 barriers by 0.01 eV on average (0.3% of their size, and 0.02 eV at most), and 4 vacancies' formation energies by 0.01 eV on average (0.3% of their size, and 0.02 eV at most). The search can miss a lower path or form. Of 53 routes that a test searched again, twice as hard and with other potentials, 4 ended with a saddle or a resting form over 0.1 eV lower, and 2 with one that much higher, by up to 23% of the barrier. Binding energies are less sure in proportion. The denser mesh moved 7 of them by 0.03 eV on average (9% of their size, and 0.06 eV at most), and the larger cells moved 10 by 0.04 eV (10%, and 0.14 eV at most).", "host": {"name": "Ti₂AlN", "structure": "layered MAX phase", "space_group": "P6_3/mmc (194)", "r²SCAN lattice constants, Å": [2.977, 2.977, 13.621], "r²SCAN bulk modulus, GPa": 167, "supercell": "128 sites, at least 11.91 Å from their images", "formation energy, eV per atom": {"r²SCAN": -1.3, "PBEsol": -1.29, "RPBE": -1.07, "optB86b-vdW": -1.28}, "r²SCAN mean Bader charges, e": {"Ti": 1.36, "Al": -0.84, "N": -1.88}}, "values": {"migration barrier, eV": {"r²SCAN": 1.26, "PBEsol": 1.11, "RPBE": 1.06, "optB86b-vdW": 1.06}, "vacancy's formation energy, eV": {"against pure Al": {"r²SCAN": 3.28, "PBEsol": 3.17, "RPBE": 2.95, "optB86b-vdW": 3.13}}, "activation energy with equilibrium vacancies, eV": {"against pure Al": {"r²SCAN": 4.46, "PBEsol": 4.24, "RPBE": 3.96, "optB86b-vdW": 4.14}}, "binding energy of the lowest pair, eV": {"r²SCAN": 0.08, "PBEsol": 0.04, "RPBE": 0.04, "optB86b-vdW": 0.05}, "activation energy at a fixed concentration of vacancies, eV": {"r²SCAN": 1.18, "PBEsol": 1.07, "RPBE": 1.01, "optB86b-vdW": 1.01}, "r²SCAN binding energy of a pair 5.16 Å apart, eV": 0.06, "the path's highest hop that moves the guest": {"in which": "the guest moves 3.14 Å", "its top over the lowest pair, eV": {"r²SCAN": 1.26, "PBEsol": 1.11, "RPBE": 1.06, "optB86b-vdW": 1.06}}, "directions": "That barrier is for travel within the (0 0 1) plane or any equivalent. No way in all three dimensions was established. A vacancy that goes further than 5.9 Å from the guest wasn't tried, and might open more directions at that barrier.", "agreement": "r²SCAN, PBEsol, RPBE and optB86b-vdW put the migration barrier from 1.06 to 1.26 eV, a spread of 16% of r²SCAN's value."}, "rates": {"about": "Each is log₁₀ of a rate in s⁻¹, as ν exp(−E/kT) with that functional's energy. ν is 1.8 THz, the frequency in a sine-shaped well of the limiting hop's r²SCAN height, length and mass. That leaves out the entropy and the number of equivalent hops, which can add two or more decades, and an error of 0.1 eV is 0.75 decades at 400 °C.", "one pair's passages over the highest saddle": {"100 °C": {"r²SCAN": -4.8, "PBEsol": -2.7, "RPBE": -2.0, "optB86b-vdW": -2.0}, "400 °C": {"r²SCAN": 2.8, "PBEsol": 3.9, "RPBE": 4.3, "optB86b-vdW": 4.3}, "800 °C": {"r²SCAN": 6.3, "PBEsol": 7.0, "RPBE": 7.3, "optB86b-vdW": 7.3}}}, "the lowest form, in r²SCAN": {"form": "The guest is on a site of Al, 0.08 Å from its centre. Empty site: Al (3.1 Å from the guest).", "guest's nearest atoms' distances, Å": {"Ti": [2.74, 2.74, 2.78, 2.78, 2.81, 2.81], "Al": [2.86, 2.87, 2.91, 2.91, 2.93]}, "guest's Bader charge, e": -2.8, "guest's Bader volume, Å³": 32.2, "guest's moment, μB": 0.04, "relaxation volume, Å³": -3.0, "atoms around the guest (x y z from it, Å)": "Ti -0.01 1.61 -2.22; Ti -0.01 1.61 2.22; Ti -1.46 -0.91 -2.18; Ti -1.46 -0.91 2.19; Ti 1.45 -0.93 -2.22; Ti 1.45 -0.93 2.22; Al 1.46 2.46 0.00; Al -1.48 2.46 0.00; Al -2.91 -0.11 0.00; Al 2.91 -0.08 0.00; Al 1.36 -2.59 0.00"}, "the highest saddle, in r²SCAN": {"on a hop in which": "the guest moves 3.14 Å", "guest's nearest atoms' distances, Å": {"Al": [2.53, 2.73], "Ti": [2.54, 2.54, 2.98, 2.98, 2.98, 2.98]}, "guest's Bader charge, e": -2.59, "guest's Bader volume, Å³": 34.7, "guest's moment, μB": 0.0, "relaxation volume, Å³": -2.6, "atoms around the guest (x y z from it, Å)": "Al 2.19 -1.27 0.00; Ti -1.01 0.58 2.26; Ti -1.01 0.58 -2.26; Al -2.37 1.36 0.00; Ti 0.50 -1.96 -2.19; Ti 1.94 0.54 -2.19; Ti 0.50 -1.96 2.19; Ti 1.94 0.54 2.19; N 0.48 -0.29 3.44; N 0.48 -0.28 -3.44"}, "path": {"about": "Energies here are r²SCAN's with the quicker settings, over form A, which is the lowest with the final ones. These hops can be repeated without end, and each round advances the guest by 2.58 Å along [1 -1 0] on average.", "forms": {"A": {"energy, eV": 0.0, "form": "The guest is on a site of Al, 0.08 Å from its centre. Empty site: Al (3.1 Å from the guest)."}, "B": {"energy, eV": 0.0, "form": "The guest is on a site of Al, 0.02 Å from its centre. Empty site: Al (5.2 Å from the guest)."}}, "hops": [{"from": "B", "to": "A", "in which": "an atom of Al moves 2.95 Å", "top, eV": 0.9}, {"from": "A", "to": "A", "in which": "the guest moves 3.14 Å", "top, eV": 1.26}, {"from": "A", "to": "A", "in which": "an atom of Al moves 2.75 Å", "top, eV": 0.54}, {"from": "A", "to": "B", "in which": "an atom of Al moves 2.95 Å", "top, eV": 0.9}]}, "run_times": ["r²SCAN relaxation of the perfect supercell, in our DFT code (128 atoms): 70 s on 16 vCPUs (AMD EPYC).", "r²SCAN single points at the full cutoff, on the fine mesh with a search for lower electronic states, and on the coarse mesh, in our DFT code, 2 runs (127 to 128 atoms): 373 to 1,413 s each on 32 vCPUs (AMD EPYC).", "single points in PBEsol, RPBE, optB86b-vdW, in our DFT code, 2 runs (127 to 128 atoms): 147 to 1,229 s each on 8 vCPUs (AMD EPYC).", "relaxations of a reference crystal or molecule in each functional, in our DFT code, 10 runs (1 to 8 atoms): 6 to 39 s each on 8 vCPUs (AMD EPYC, Intel Xeon).", "a search for forms and paths with the learned potential PET-OMat-S 1.0, which only proposes structures (127 atoms): 388 s on 8 vCPUs (Intel Xeon).", "a stretch of the search for the lowest path, which is many r²SCAN relaxations and elastic bands, in our DFT code (127 atoms): 390 s on one H100.", "r²SCAN single points at the full cutoff, on the fine mesh with a search for lower electronic states, and on the coarse mesh, in our DFT code, 5 runs (127 to 128 atoms): 33 to 83 s each on one H100.", "single points in PBEsol, RPBE, optB86b-vdW, in our DFT code, 2 runs (127 to 128 atoms): 11 to 83 s each on one H100.", "a search for single sites' forms with the learned potential PET-OMat-S 1.0, which only proposes structures, 2 runs (127 to 128 atoms): 45 to 326 s each on 4 vCPUs (AMD EPYC, Intel Xeon).", "r²SCAN relaxations of one site, in our DFT code, 2 runs (127 to 128 atoms): 142 to 417 s each on 8 vCPUs (AMD EPYC, AMD EPYC 9755)."]}